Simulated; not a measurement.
{"formula": "Li2TaO3", "space_group": "Immm", "property": "optical response and colour of a metal", "method": {"name": "r²SCAN", "program": "dft", "known_error": "In our tests on 21 metals, its reflectance near 633 nm missed the measured one by 4 percentage points in the median, but by 19 to 28 in copper, TiN and AuAl₂, and in an earlier test by 38 in VN."}, "notes": ["The spectrum is that of independent particles, without local fields or spin–orbit coupling. The free electrons' damping isn't calculated, but taken as 0.1 eV. The transitions between bands are smeared by 0.1 eV, and their lifetimes, which would smooth peaks and dips, are left out.", "The lowest plasmon is taken as the first energy at which ε₁ rises through zero with an ε₂ under 2, or under 5 if that zero is sharp. The strongest peak of energy loss can lie far higher."], "structure": {"cell": {"a": 2.863, "b": 3.998, "c": 9.543}, "sites": [["Li", "4i", 0, 0, 0.3101], ["Ta", "2a", 0, 0, 0], ["O", "2d", 0.5, 0, 0.5], ["O", "4j", 0.5, 0, 0.1607]], "relaxed_in": "r²SCAN", "starting_structure": "a calculated one from the Alexandria database"}, "values": {"unscreened_plasma_energy_of_free_electrons_eV": 4.02, "least_unscreened_plasma_energy_over_polarisations_eV": 0.85, "polarisation_of_plasmon_and_onset": "along a", "lowest_plasmon_eV": 2.9, "interband_onset_eV": null, "width_of_clear_window_above_plasmon_eV": 2.29, "reflectance_percent": {"450 nm": 28, "550 nm": 35, "633 nm": 35, "650 nm": 35}, "permittivity_at_633_nm": {"ε1": 0.01, "ε2": 0.27}, "interband_ε2": {"0.5 eV": 2.0, "0.75 eV": 0.02, "1 eV": 0.07, "1.25 eV": 0.08, "1.5 eV": 0.07, "2 eV": 0.06, "3 eV": 0.04, "5 eV": 1.0}, "colour_CIELAB": {"L*": 65, "a*": -5, "b*": 11, "C*": 12}, "sunlight_absorbed_by_an_opaque_piece_percent": 54, "daylight_through_a_10_nm_film_percent": 86, "width_of_hyperbolic_range_eV": 2.2, "absorption_of_a_small_sphere_in_water_um2_per_um3": {"400 to 700 nm": 24, "700 to 1350 nm": 13}, "mean_interband_ε2_from_800_to_2500_nm": 0.15}, "ground_state": {"method": "r²SCAN", "program": "dft", "energy_above_hull_meV_per_atom": 100, "magnetic_order": "none"}, "notes_on_the_results": {"notes": ["A reflectance is a flat surface's at normal incidence, and the colour is that of its mirror reflection in daylight. They and ε are means over polarisations. The film is free-standing, and the sunlight is AM1.5G. The sphere is far smaller than the wavelength, and a value for a range is a mean over photon energy.", "The crystal is so anisotropic that the film is calculated from the whole tensor of ε, and not from its mean. The film's value is the daylight that passes through flat grains which are much wider than the wavelength, averaged over all their orientations, for unpolarised light that falls face on. A single crystal 10 nm thick would pass 63 to 97%, depending on its orientation. A film whose grains are far smaller than its thickness would pass 81%, by Bruggeman's effective medium. We haven't tested either model of the grains against a measured film, and grains of a size between them can give a value outside both.", "The free electrons' plasma energy is 4.02 eV (5.9 along a, 3.6 along b and 0.8 along c). The plasmon is given for light polarised along a, where the crystal conducts best. With the transitions between bands, the lowest plasmon lies at 2.90 eV, where that polarisation's ε₁ rises through zero and ε₂, with the free electrons' part, is 0.22. By axis, the lowest plasmons are: 2.90 eV along a, 1.68 eV along b and 0.60 eV along c.", "Up to 8 eV, the mean ε₂ of the transitions between bands has a local peak of 5.0 at 5.6 eV. For light polarised along a, the ε₂ of the transitions between bands is already over 1 at 0.3 eV, the lowest energy that is looked at, so no onset is given. But it falls under 1 higher up. Counting only energies below 5 eV, it stays there longest from 0.55 eV, and that stretch ends at 5.20 eV. It stays under 1 from the plasmon up to 5.20 eV, which is a clear window of 2.29 eV.", "At 633 nm, by axis, ε is −5.2 + 0.58i along a, 1.3 + 0.21i along b and 4.0 + 0.04i along c. Depending on the polarisation, it reflects 92% along a, 1% along b and 11% along c, a contrast of 92 points by the unrounded values.", "Between 0.5 and 5 eV, a small sphere of it in water absorbs with its most prominent peak at 2.16 eV, where its cross-section for each volume is 173 μm² per μm³ and ε is −3.5 + 0.45i for the polarisation that absorbs most. The sphere's plasmon needs ε₁ near −3.5 and a small ε₂.", "From 0.63 eV to 2.83 eV the crystal is hyperbolic: ε₁ is negative for one polarisation and positive for another, and in both larger in size than ε₂. The loss matters least at 1.52 eV, where ε is −11 + 1.1i along a, −1.1 + 0.41i along b and 3.7 + 0.05i along c. Its lower end is set by the positive ε₁, and just beyond it ε is 0.32 + 0.33i along c. Its upper end is set by the negative ε₁, and just beyond it ε is −0.21 + 0.23i along a."]}, "run_times": {"this_property": ["r²SCAN single point with independent-particle optics (6 atoms, 1,125 k-points, 25 empty bands): 5.8 min on 4 vCPUs (AMD EPYC)."]}}